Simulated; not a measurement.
{"formula": "Ta2NbB4", "space_group": "Immm", "property": "relaxed structure and formation energy", "method": {"name": "r²SCAN", "program": "dft", "known_error": "On alloys and other crystals with few anions or none in our tests, it missed measured formation enthalpies by 0.05 eV per atom and volumes by 1.5% on average. Its competing phases and elements may have used one too. Put on one zero, their energies agreed within 0.13 meV per atom in nine of ten, but about one magnetic run in fifty ended in another state."}, "notes": ["A learned potential took the relaxation's first steps, and DFT finished it. No distortion of lower symmetry was looked for, except any that an order of spins or orbitals brings, so the crystal may be unstable against one.", "The values with spin–orbit coupling rest on a further run, with no atom moved. All the others leave it out.", "The hull is built from a list of measured and predicted phases of these elements, in the same method. Most of those were relaxed by a learned potential and then loosely by DFT, which in a few left the potential's cell as it was.", "In our tests the cohesive energies of 22 transition metals missed by 0.4 eV per atom on average, and a compound carries its elements' errors in proportion.", "The states at the Fermi level are averaged over about 0.1 eV.", "A label such as B1 counts that element's sites, in the structure's order.", "The formation energy is relative to bcc Ta, bcc Nb and α-rhombohedral B.", "Our list of phases has no other structure of this formula, so none was compared."], "values": {"formation_energy_eV_per_atom": -0.844, "energy_above_hull_meV_per_atom": 0, "cohesive_energy_eV_per_atom": 7.57, "band_gap_eV": 0.0, "states_at_fermi_level_per_eV_per_atom": 0.25, "unenhanced_sommerfeld_coefficient_mJ_per_K2_per_mol_of_atoms": 0.59, "density_g_per_cm3": 11.41, "volume_Å3_per_atom": 10.36, "magnetic_order": "none", "formation_energy_with_spin_orbit_eV_per_atom": -0.845, "band_gap_with_spin_orbit_eV": 0.0, "states_at_fermi_level_with_spin_orbit_per_eV_per_atom": 0.25, "dimensions_of_bonding": 3, "is_polar": false, "nearest_neighbours_Å": {"B–B": 1.81, "Ta–B": 2.36, "Nb–B": 2.45}, "neighbours": {"Ta": "7 B (2 at 2.36, 4 at 2.39 and 1 at 2.54 Å), 8 Ta (4 at 2.91, 2 at 3.14 and 2 at 3.30 Å) and 2 Nb at 3.03 Å", "Nb": "12 B (8 at 2.45 and 4 at 2.50 Å), 4 Ta at 3.03 Å and 4 Nb (2 at 3.14 and 2 at 3.30 Å)", "B1": "2 B at 1.85 Å (116° apart), 5 Ta (4 at 2.39 and 1 at 2.54 Å) and 2 Nb at 2.50 Å", "B2": "3 B (1 at 1.81 and 2 at 1.85 Å), 2 Ta at 2.36 Å and 4 Nb at 2.45 Å"}, "lowest_mixture_of_other_formulas": [{"formula": "Ta11Nb4B20", "space_group": "Immm", "share_of_atoms": 0.909, "formation_energy_eV_per_atom": -0.841, "structure_is_by_analogy": true}, {"formula": "Nb3B4", "space_group": "Immm", "share_of_atoms": 0.091, "formation_energy_eV_per_atom": -0.837, "structure_is_from": "the Materials Project"}], "energy_above_that_mixture_meV_per_atom": -3}, "structure": {"cell": {"a": 3.137, "b": 3.295, "c": 14.027}, "sites": [["Ta", "4i", 0, 0, 0.1852], ["Nb", "2b", 0, 0.5, 0.5], ["B", "4i", 0, 0, 0.3662], ["B", "4j", 0.5, 0, 0.4356]], "relaxed_in": "r²SCAN", "before_relaxation": {"source": "a calculated one, made by putting other elements into a structure from the Materials Project or the Crystallography Open Database and relaxing it with the learned potential PET-OMat", "space_group": "Immm", "cell": {"a": 3.147, "b": 3.312, "c": 14.088}, "sites": [["Ta", "4i", 0, 0, 0.1852], ["Nb", "2b", 0, 0.5, 0.5], ["B", "4i", 0, 0, 0.366], ["B", "4j", 0.5, 0, 0.4357]]}}, "notes_on_the_results": {"notes": ["The relaxed crystal is itself among the listed phases, one from OQMD.", "No lower state came from starting with parallel or opposed spins."]}, "run_times": {"relaxation_and_ground_state": ["The learned potential PET-MAD, first guess at the structure, which DFT may not use (7 atoms): 10 s on 4 vCPUs (Intel Xeon).", "r²SCAN single point, 7 runs: from 9 s (7 atoms, 480 k-points, light settings) to 18 s (14 atoms, 240 k-points, spin-polarised, light settings) on 4 vCPUs (AMD EPYC), summing to 87 s.", "r²SCAN single point, 3 runs (14 atoms, 240 k-points, spin-polarised, light settings): 10 to 15 s each on 16 vCPUs (AMD EPYC), summing to 37 s.", "r²SCAN relaxation (7 atoms, 512 k-points, 6 steps): 12 s on 4 vCPUs (AMD EPYC).", "r²SCAN relaxation (7 atoms, 1,296 k-points, 5 steps): 10 s on 16 vCPUs (AMD EPYC).", "r²SCAN single point with band energies (7 atoms, 640 k-points, bands at 512 k-points): 10 s on 16 vCPUs (AMD EPYC).", "r²SCAN single point with density of states (7 atoms, 243 k-points, 1,944-point k-mesh for the density of states): 12 s on 4 vCPUs (AMD EPYC).", "r²SCAN+SOC single point with density of states (7 atoms, 243 k-points, 1,944-point k-mesh for the density of states): 14 s on 16 vCPUs (AMD EPYC).", "Together these used 27 vCPU-minutes."]}}